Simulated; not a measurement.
{"formula": "Cu2HfSe3", "space_group": "C2/m", "property": "point defect", "of": {"defect": "F on Se's site", "site": ["Se", "4i", 0.4161, 0, 0.6451]}, "method": {"name": "r²SCAN supercell at one k-point, searched from several starting structures in PBEsol, corrected for its size, and set against HSE06's band edges", "program": "VASP 6.6.1, with our DFT code for the band edges and the permittivity, and pydefect 0.10.1 for the correction"}, "notes": ["Charges from +1 to −1 were calculated, in a supercell of 48 atoms whose images lie 10.3 Å apart. There, at one mean-value k-point, away from Γ, VASP relaxed twelve defect structures with PBEsol, and then, with r²SCAN, the best at each charge that the defect held. A relaxation stops, often at its first step in the second functional, once it is predicted to gain under 4 meV more in the first or 8 meV in the second, and that gain is counted. One that runs out of steps may have up to 50 meV left. The size correction (after Kumagai and Oba) uses a static permittivity of 10 to 22 by axis. Of three sites it is on the one that is lowest at a charge of +1, by 0.12 and 0.81 eV in PBEsol. Its other charges were started only there, and on another site its levels may differ.", "F₂ is taken as no richer than at 1000 K and 1 bar, and all else is at 0 K.", "Only the nearest neighbours are listed, so longer bonds may be left out.", "The remaining notes are on the crystal's structure and ground state.", "r²SCAN puts Cu's and Ag's filled d levels too high, so such a compound's gap is typically 0.6 to 1.1 eV too narrow, and can close."], "caution": "Some of these results are doubtful; see the notes after them.", "values": {"host_band_gap_eV": 1.27, "stable_charges": [1, 0], "transition_levels": [{"charges": "+1/0", "above_valence_band_eV": 1.21, "below_conduction_band_eV": 0.06, "kind": "shallow donor"}], "formation_energy_with_fermi_level_at_valence_band_top_eV": {"+1": 1.0, "0": 2.21}, "formation_energy_with_fermi_level_in_mid_gap_eV": 1.63, "growth_for_these_energies": {"favours_the_defect": "most", "chemical_potentials_from_elements_at_0_K_eV": {"F": -4.16, "Se": -0.48}, "in_equilibrium_with": ["elemental Cu", "solid HfSe₂ from the Materials Project", "solid HfF₄ from the Materials Project"]}}, "structure": {"cell": {"a": 19.151, "b": 3.855, "c": 6.842, "beta": 96.83}, "sites": [["Cu", "4i", 0.045, 0, 0.1596], ["Cu", "4i", 0.2906, 0, 0.5587], ["Hf", "4i", 0.3524, 0, 0.9525], ["Se", "4i", 0.0848, 0, 0.8328], ["Se", "4i", 0.2459, 0, 0.2153], ["Se", "4i", 0.4161, 0, 0.6451]], "relaxed_in": "r²SCAN", "starting_structure": "a calculated one, made by putting other elements into a structure from the Materials Project or the Crystallography Open Database and relaxing it with the learned potential PET-OMat"}, "ground_state": {"method": "r²SCAN", "program": "our DFT code", "energy_above_hull_meV_per_atom": 0, "magnetic_order": "none"}, "notes_on_the_results": {"notes": ["Aligned by the mean electrostatic potential, HSE06's valence-band top lies 0.42 eV below r²SCAN's, and its conduction-band bottom 0.10 eV above r²SCAN's, whose gap is 0.75 eV with the supercell's settings. These values leave out spin–orbit coupling, which narrows the ground state's gap by 0.04 eV. Unless it is said below, a deep level stays put while those edges move, so its depth changes by that edge's shift.", "The level (+1/0) is shallow: no deeper state of its electron was found by a search that began in PBEsol, and a hydrogen-like model with a calculated band mass of 0.8 free-electron masses binds it by roughly 0.057 eV.", "At a charge of +1, it has 1 Hf at 1.92 Å, where Se had 3 Cu at 2.41 Å and 1 Hf at 2.55 Å (of which 3 Cu are now 2.73 to 2.79 Å away), and lies 0.7 Å off the site.", "At a charge of −1 the extra electrons spread widely from each of the search's usual starting structures that settled in PBEsol, whose conduction band lies too low. A DX centre isn't ruled out.", "With the Fermi level at the valence-band top, the formation energy is 4.37 eV at a charge of −1. By these runs that charge is never stable, and in a larger cell the defect may not keep it."], "on_the_method": {"known_error": "Twenty donors' levels were 0.15 eV from measured ones on average, but the seven deeper than 0.1 eV were 0.4 off and the worst 1.4; formation energies were 0.5 eV off for Schottky and Frenkel pairs, nearly all in halides, and a like calculation of neutral oxygen vacancies was 0.8 eV off."}}, "run_times": {"this_property": ["Our DFT code, r²SCAN single point (12 atoms, 36 k-points): 31 s on 4 vCPUs (Intel Xeon).", "Our DFT code, HSE06 single point with band energies (12 atoms, 64 k-points, bands at 3 k-points): 5.1 min on 16 vCPUs (Intel Xeon).", "Our DFT code, r²SCAN single point with band energies (12 atoms, 100 k-points, bands at 4 k-points): 23 s on 4 vCPUs (Intel Xeon).", "Our DFT code, r²SCAN DFPT Γ-point phonons, permittivity and Born charges with their ground state (12 atoms, 135 k-points, 600-point k-mesh for the density and further k-points of its own for the field's response): 11 min on 16 vCPUs (Intel Xeon).", "pydefect, finite-size charge corrections, 12 runs: 1 to 2 s each on 4 vCPUs (AMD EPYC), summing to 23 s.", "Its runs, timed or not, include those on the perfect crystal, and any on an element, but not those behind its hull of competing phases."]}}